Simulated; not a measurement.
{"formula": "LaMnN3", "space_group": "P-1", "property": "magnetocrystalline anisotropy and orbital moments", "method": {"name": "r²SCAN with spin–orbit coupling, in the projected form, by second variation", "program": "dft", "known_error": "Our tests hardly cover such a crystal, and so don't give its error. r²SCAN has no unique form for spins that can tilt. On 60 random magnets with small cells, in the DFT code but with older PAW data and coarser k-meshes, the spin–orbit part in its multicollinear form, which we trust less, differed from the projected form's by a median of 21%, and had the other sign for 6. In the projected form, second variation came within 10% of self-consistent runs for 56 of the 58 of those that had both."}, "notes": ["The anisotropy is for 0 K, and includes the dipolar energy. We haven't tested the orbital moments against measurements.", "An element's sites are numbered as they come in the structure.", "The remaining notes are on the crystal's structure and ground state.", "r²SCAN can choose the wrong magnetic order, or give one to a crystal that really has none."], "caution": "Some of these results are doubtful; see the notes after them.", "structure": {"cell": {"a": 4.108, "b": 5.544, "c": 6.421, "alpha": 72.47, "beta": 81, "gamma": 78.07}, "sites": [["La", "2i", 0.2635, 0.3275, 0.2523], ["Mn", "2i", 0.1232, 0.1096, 0.8181], ["N", "2i", 0.1499, 0.7474, 0.9539], ["N", "2i", 0.2044, 0.7685, 0.4028], ["N", "2i", 0.5043, 0.794, 0.3434]], "relaxed_in": "r²SCAN", "starting_structure": "a calculated one from the Alexandria database"}, "values": {"anisotropy_constant_MJ_per_m3": 0.15, "anisotropy_energy_meV_per_magnetic_atom": 0.063, "easy_axis": "[0.97 −0.07 1]", "hard_axis": "[1 0.76 −0.68]", "direction_is_clear_of_the_known_error": null, "orbital_moments_μB": {"spins along [0.97 −0.07 1]": {"Mn": -0.003}, "spins along [1 −0.97 −0.17]": {"Mn": -0.001}}}, "ground_state": {"method": "r²SCAN", "program": "dft", "energy_above_hull_meV_per_atom": 59, "magnetic_order": "antiferromagnetic"}, "notes_on_the_results": {"notes": ["In the calculated order, spins are opposed in all of the Mn–Mn pairs at 2.45 Å. The real crystal's pattern can be another.", "These values may be far off, even in sign, since it is an insulator whose Mn has 4 of one spin's d orbitals, and none of the other's, over 80% full.", "Spin–orbit coupling is added to the collinear state by second variation. In r²SCAN the spin moments within atomic spheres are Mn ±2.52, N2 ±0.13, N3 ±0.14 μB. Without spin–orbit coupling, and on a rough k-mesh, the gap is about 0.9 eV.", "The easiest direction comes out as [0.97 −0.07 1]. Spins along [1 −0.97 −0.17] cost 0.063 meV per magnetic atom more, and along [1 0.76 −0.68], the hardest, 0.096. The barrier between the first two is K = 0.149 MJ/m³, to within about 0.013 from the k-points and their smearing. In our tests on insulators semilocal functionals have missed by as much as this K, so which direction is easiest is in some doubt.", "In meV per magnetic atom, the energy along [1 −0.97 −0.17] less that along [0.97 −0.07 1] is made of +0.086 from spin–orbit coupling in second variation and −0.023 from the dipolar fields between the atoms (without a sample's shape). Half the change in each element's spin–orbit energy is La −0.037, Mn +0.122, N +0.002. That splits what two elements cause together equally between them, and would add up to the first part if second order were exact.", "Orbital moments are means over a site's atoms, projected on orthogonalised (Löwdin) atomic orbitals, in second variation, and positive where parallel to the atom's spin.", "The dipolar part is summed over the spin density of the run without spin–orbit coupling. It leaves out each atom's field on itself, taking an atom to be all the points that lie nearest to it. With touching spheres as the atoms, it would be −0.014 meV per magnetic atom, in place of −0.023.", "In its projected form, r²SCAN sees the spin density only along the direction that is being tested, so a tilt of the spins away from that direction has no exchange field.", "The finest k-mesh has 960 points, with a smearing of 0.05 eV. The directions are compared by their free energies at that smearing. The PAW data and the cutoff, of 561 eV, are the defaults of the DFT code.", "The remaining notes are on the crystal's structure and ground state.", "The crystal's relaxation moved far from the starting structure.", "Without a U, the gap in r²SCAN of a compound with moments on an open d shell can be several times too narrow."]}, "run_times": {"this_property": ["r²SCAN single point (10 atoms, 120 k-points, spin-polarised): 29 s on 4 vCPUs (Intel Xeon).", "NumPy and SciPy, dipolar sum over the spin density: 5 s on 4 vCPUs (Intel Xeon).", "r²SCAN single point with force-theorem magnetic anisotropy, continued from the converged state (10 atoms, 120 k-points, 960-point k-mesh for the non-self-consistent bands, spin-polarised): 5.2 min on 4 vCPUs (Intel Xeon).", "Together these used 23 vCPU-minutes."]}}